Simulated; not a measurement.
{"formula": "Nb1.5V1.5B2", "space_group": "P4/mbm", "property": "random alloy", "of": {"alloy": "(Nb1-xVx)3B2", "x": 0.5}, "method": {"name": "r²SCAN on a special quasirandom cell of 60 atoms, at 0 K and without the entropy of mixing", "program": "The DFT code, and icet 4.0 for the arrangement", "known_error": "We have no test on such alloys, and in our tests on eight alloys of two metals, the mixing energy missed the measured or fitted one by 17 meV per atom on average, and by 48 in Cu–Au."}, "notes": ["Neither end member was found to have moments, and the cell was calculated without spin.", "Nb is spread evenly over 2 kinds of site, though real atoms may prefer one.", "The formation energy is relative to bcc V, bcc Nb and α-rhombohedral B."], "structure": {"cell": {"a": 5.977, "c": 3.167}, "sites": [[{"Nb": 0.5, "V": 0.5}, "2a", 0, 0, 0], [{"Nb": 0.5, "V": 0.5}, "4h", 0.1785, 0.6785, 0.5], ["B", "4g", 0.3925, 0.8925, 0]], "relaxed_in": "r²SCAN", "starting_structure": "one between the relaxed Nb3B2 and V3B2, both begun in the structure of Nb3B2, which is a calculated one from the Materials Project"}, "values": {"mixing_energy_meV_per_atom": 79.1, "interaction_parameter_eV_per_shared_site": 0.527, "formation_energy_eV_per_atom": -0.675, "density_g_per_cm3": 6.97, "volume_Å3_per_atom": 11.32, "volume_above_vegards_law_percent": 1.3}, "ground_state": {"method": "r²SCAN", "program": "dft", "energy_above_hull_meV_per_atom": 103}, "notes_on_the_results": {"notes": ["Among measured and predicted phases the hull is of Nb2VB2 (P4/mbm) and V3B2 (P4/mbm), and lies 24 meV per atom below the end members in this structure, from which the mixing energy is taken.", "The mixing energy takes the end members on the cell's own k-points, and would be 79.0 meV per atom with them on their usual meshes. In our tests on small cells of metals, the k-points left errors of up to 4 meV per atom in the mixing energy.", "The structure is the supercell's average, in Nb3B2's symmetry, and the atoms lie up to 0.11 Å from its sites. A learned potential took the relaxation's first steps, and DFT finished it.", "Another structure of this formula, one from Alexandria in space group Amm2, lies 73 meV per atom below the crystal. That structure has a formation energy of −0.748 eV per atom and 11.3 Å³ per atom, and is listed with 10 atoms in its primitive cell. On its own mesh of k-points, that structure's gap is zero in r²SCAN."]}, "run_times": {"this_property": ["r²SCAN single point, 13 runs: from 3 s (10 atoms, 72 k-points, spin-polarised) to 67 s (20 atoms, 128 k-points, spin-polarised, light settings) on 4 vCPUs, summing to 3.3 min.", "r²SCAN relaxation (10 atoms, 300 k-points, 5 steps): 10 s on 4 vCPUs (Intel Xeon 6975P-C).", "r²SCAN single point with band energies (10 atoms, 350 k-points, bands at 183 k-points): 14 s on 4 vCPUs (Intel Xeon 6975P-C).", "The learned potential PET-OMat, first guess at the structure, which DFT may not use (10 atoms): 7 s on 4 vCPUs (AMD EPYC).", "r²SCAN single point, 10 runs: from 9 s (10 atoms, 288 k-points, light settings) to 19 s (10 atoms, 288 k-points, spin-polarised, light settings) on 4 vCPUs (Intel Xeon), summing to 2.1 min.", "r²SCAN single point, 3 runs: from 26 s (10 atoms, 1,008 k-points) to 3.8 min (60 atoms, 168 k-points) on 16 vCPUs (Intel Xeon), summing to 4.8 min.", "r²SCAN relaxation (10 atoms, 400 k-points, 6 steps): 11 s on 4 vCPUs (Intel Xeon).", "r²SCAN relaxation (60 atoms, 60 k-points, 5 steps): 2.6 min on 16 vCPUs (Intel Xeon).", "r²SCAN single point with band energies (10 atoms, 448 k-points, bands at 213 k-points): 4 s on 16 vCPUs (Intel Xeon).", "The learned potential PET-MAD, relaxations of the shaken end members, with the choice of their supercell (60 atoms): 17 s on 4 vCPUs (AMD EPYC).", "icet and the learned potential PET-MAD, search for a special quasirandom structure, and its relaxation to start DFT from (60 atoms): 25 s on 4 vCPUs (AMD EPYC).", "Together these used 2.4 vCPU-hours.", "Its runs, timed or not, include those on its pure end members."]}}